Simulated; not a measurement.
{"series": "Loss of L from WCl5L as a neutral molecule, in the gas", "what_changes": "the ligand L", "about": "These values are gathered from the members' own records, and the series may have further members that aren't given here. A pair of members is compared in the methods that have both. The methods disagree on it if two put it in opposite orders, each by more than any stated margin, and it's otherwise too close to tell if one is within that margin. Signs are counted likewise. A percentage is null where the mean size is within the margin. Agreement between methods doesn't show that they're right.", "quantities": [{"quantity": "the reaction's enthalpy at 298 K, in kJ/mol", "methods_and_checks": ["Single points, in Gaussian bases, on PBE0-D3(BJ) structures, with shared vibrational and spin–orbit terms. CCSD(T) is in a triple-zeta basis, with MP2's correction to quadruple zeta. A member may never have been made. The check that follows covers only the members that are marked as within it. On 25 measured binding enthalpies of neutral ligands (mostly CO on transition metals, and amines and ethers on group 13), ωB97M-V is off by a mean of 13 kJ/mol (12%), and misses the marks that were set beforehand."], "members": [{"member": "WCl5(C2H4) (L = C2H4, ethylene)", "note": "It's within the check. WCl5 has a degenerate ground state, whose spin–orbit lowering (about 13 kJ/mol to first order) is treated only roughly, and may be missed in part or wholly. Every method shares that error.", "ωB97M-V": 30.1, "PBE0-D3(BJ)": 33.4, "r²SCAN-D4": 32.4, "ωB97M(2)": 36.6, "CCSD(T)": 29.4}, {"member": "WCl5(CO) (L = CO, carbonyl)", "note": "It's within the check. WCl5 has a degenerate ground state, whose spin–orbit lowering (about 13 kJ/mol to first order) is treated only roughly, and may be missed in part or wholly. Every method shares that error.", "ωB97M-V": 30.1, "PBE0-D3(BJ)": 50.5, "r²SCAN-D4": 56.3, "ωB97M(2)": 40.9, "CCSD(T)": 33.6}, {"member": "WCl5(PH3) (L = PH3, phosphine)", "note": "It's within the check. WCl5 has a degenerate ground state, whose spin–orbit lowering (about 13 kJ/mol to first order) is treated only roughly, and may be missed in part or wholly. Every method shares that error.", "ωB97M-V": 64.6, "PBE0-D3(BJ)": 75.2, "r²SCAN-D4": 66.9, "ωB97M(2)": 71.9, "CCSD(T)": 67.3}, {"member": "WCl5(PMe3) (L = PMe3, trimethylphosphine)", "note": "It's within the check. WCl5 has a degenerate ground state, whose spin–orbit lowering (about 13 kJ/mol to first order) is treated only roughly, and may be missed in part or wholly. Every method shares that error.", "ωB97M-V": 144.5, "PBE0-D3(BJ)": 153.9, "r²SCAN-D4": 143.1, "ωB97M(2)": 151.1, "CCSD(T)": 145.6}, {"member": "WCl5(AsH3) (L = AsH3, arsine)", "note": "It's within the check. WCl5 has a degenerate ground state, whose spin–orbit lowering (about 13 kJ/mol to first order) is treated only roughly, and may be missed in part or wholly. Every method shares that error.", "ωB97M-V": 46.1, "PBE0-D3(BJ)": 53.8, "r²SCAN-D4": 43.1, "ωB97M(2)": 55.7, "CCSD(T)": 48.7}, {"member": "WCl5(NH3) (L = NH3, ammine)", "note": "It's within the check. WCl5 has a degenerate ground state, whose spin–orbit lowering (about 13 kJ/mol to first order) is treated only roughly, and may be missed in part or wholly. Every method shares that error.", "ωB97M-V": 115.1, "PBE0-D3(BJ)": 114.2, "r²SCAN-D4": 112.1, "ωB97M(2)": 117.0, "CCSD(T)": 113.4}, {"member": "WCl5(NH2Me) (L = NH2Me, methylamine)", "note": "It's within the check. WCl5 has a degenerate ground state, whose spin–orbit lowering (about 13 kJ/mol to first order) is treated only roughly, and may be missed in part or wholly. Every method shares that error.", "ωB97M-V": 131.5, "PBE0-D3(BJ)": 128.7, "r²SCAN-D4": 126.1, "ωB97M(2)": 136.2, "CCSD(T)": 133.1}, {"member": "WCl5(NHMe2) (L = NHMe2, dimethylamine)", "note": "It's within the check. WCl5 has a degenerate ground state, whose spin–orbit lowering (about 13 kJ/mol to first order) is treated only roughly, and may be missed in part or wholly. Every method shares that error.", "ωB97M-V": 128.7, "PBE0-D3(BJ)": 123.5, "r²SCAN-D4": 121.1, "ωB97M(2)": 135.3, "CCSD(T)": 132.9}, {"member": "WCl5(NMe3) (L = NMe3, trimethylamine)", "note": "It's within the check. WCl5 has a degenerate ground state, whose spin–orbit lowering (about 13 kJ/mol to first order) is treated only roughly, and may be missed in part or wholly. Every method shares that error.", "ωB97M-V": 101.3, "PBE0-D3(BJ)": 93.9, "r²SCAN-D4": 90.5, "ωB97M(2)": 110.2, "CCSD(T)": 108.6}, {"member": "WCl5(py) (L = py, pyridine)", "note": "It's within the check. WCl5 has a degenerate ground state, whose spin–orbit lowering (about 13 kJ/mol to first order) is treated only roughly, and may be missed in part or wholly. Every method shares that error.", "ωB97M-V": 122.6, "PBE0-D3(BJ)": 121.0, "r²SCAN-D4": 118.5, "ωB97M(2)": 131.1, "CCSD(T)": 127.2}, {"member": "WCl5(NCMe) (L = NCMe, acetonitrile)", "note": "It's within the check. WCl5 has a degenerate ground state, whose spin–orbit lowering (about 13 kJ/mol to first order) is treated only roughly, and may be missed in part or wholly. Every method shares that error.", "ωB97M-V": 72.7, "PBE0-D3(BJ)": 77.1, "r²SCAN-D4": 78.0, "ωB97M(2)": 79.2, "CCSD(T)": 74.2}, {"member": "WCl5(OH2) (L = OH2, aqua)", "note": "It's within the check. WCl5 has a degenerate ground state, whose spin–orbit lowering (about 13 kJ/mol to first order) is treated only roughly, and may be missed in part or wholly. Every method shares that error.", "ωB97M-V": 61.9, "PBE0-D3(BJ)": 57.1, "r²SCAN-D4": 61.2, "ωB97M(2)": 62.0, "CCSD(T)": 57.7}, {"member": "WCl5(OMe2) (L = OMe2, dimethyl ether)", "note": "It's within the check. WCl5 has a degenerate ground state, whose spin–orbit lowering (about 13 kJ/mol to first order) is treated only roughly, and may be missed in part or wholly. Every method shares that error.", "ωB97M-V": 77.4, "PBE0-D3(BJ)": 69.1, "r²SCAN-D4": 73.0, "ωB97M(2)": 81.1, "CCSD(T)": 77.9}, {"member": "WCl5(thf) (L = thf, tetrahydrofuran)", "note": "It's within the check. WCl5 has a degenerate ground state, whose spin–orbit lowering (about 13 kJ/mol to first order) is treated only roughly, and may be missed in part or wholly. Every method shares that error.", "ωB97M-V": 99.6, "PBE0-D3(BJ)": 92.9, "r²SCAN-D4": 96.3, "ωB97M(2)": 104.4, "CCSD(T)": 100.9}, {"member": "WCl5(SMe2) (L = SMe2, dimethyl sulfide)", "note": "It's within the check. WCl5 has a degenerate ground state, whose spin–orbit lowering (about 13 kJ/mol to first order) is treated only roughly, and may be missed in part or wholly. Every method shares that error.", "ωB97M-V": 92.0, "PBE0-D3(BJ)": 97.4, "r²SCAN-D4": 91.8, "ωB97M(2)": 99.2, "CCSD(T)": 94.0}], "agreement": {"margin": 4.0, "all methods": {"on_each_member's_sign": {"agree": 15, "disagree": 0}, "on_each_pair's_order": {"agree": 93, "disagree": 5, "too_close_to_tell": 7}}, "PBE0-D3(BJ) against ωB97M-V": {"on_each_member's_sign": {"agree": 15, "disagree": 0}, "on_each_pair's_order": {"agree": 93, "disagree": 3, "too_close_to_tell": 9}, "mean_difference": 1.57, "mean_absolute_difference_as_percent_of_the_mean_size": 7.5, "mean_absolute_difference_in_changes_between_members_as_percent_of_their_mean_size": 21.4}, "r²SCAN-D4 against ωB97M-V": {"on_each_member's_sign": {"agree": 15, "disagree": 0}, "on_each_pair's_order": {"agree": 97, "disagree": 2, "too_close_to_tell": 6}, "mean_difference": -0.52, "mean_absolute_difference_as_percent_of_the_mean_size": 6.1, "mean_absolute_difference_in_changes_between_members_as_percent_of_their_mean_size": 18.3}, "ωB97M(2) against ωB97M-V": {"on_each_member's_sign": {"agree": 15, "disagree": 0}, "on_each_pair's_order": {"agree": 100, "disagree": 0, "too_close_to_tell": 5}, "mean_difference": 6.25, "mean_absolute_difference_as_percent_of_the_mean_size": 7.1, "mean_absolute_difference_in_changes_between_members_as_percent_of_their_mean_size": 7.5}, "CCSD(T) against ωB97M-V": {"on_each_member's_sign": {"agree": 15, "disagree": 0}, "on_each_pair's_order": {"agree": 100, "disagree": 0, "too_close_to_tell": 5}, "mean_difference": 1.75, "mean_absolute_difference_as_percent_of_the_mean_size": 3.0, "mean_absolute_difference_in_changes_between_members_as_percent_of_their_mean_size": 7.1}}}, {"quantity": "the length of the bond that breaks, in Å", "methods_and_checks": ["Relaxed in PBE0-D3(BJ), in the DFT code. On 33 measured gas-phase bond lengths, PBE0-D3(BJ) is off by a mean of 0.009 Å (0.5%), and passes the marks that were set beforehand."], "members": [{"member": "WCl5(CO) (L = CO, carbonyl)", "PBE0-D3(BJ)": 2.174}, {"member": "WCl5(PH3) (L = PH3, phosphine)", "PBE0-D3(BJ)": 2.565}, {"member": "WCl5(PMe3) (L = PMe3, trimethylphosphine)", "PBE0-D3(BJ)": 2.58}, {"member": "WCl5(AsH3) (L = AsH3, arsine)", "PBE0-D3(BJ)": 2.687}, {"member": "WCl5(NH3) (L = NH3, ammine)", "PBE0-D3(BJ)": 2.258}, {"member": "WCl5(NH2Me) (L = NH2Me, methylamine)", "PBE0-D3(BJ)": 2.267}, {"member": "WCl5(NHMe2) (L = NHMe2, dimethylamine)", "PBE0-D3(BJ)": 2.31}, {"member": "WCl5(NMe3) (L = NMe3, trimethylamine)", "PBE0-D3(BJ)": 2.415}, {"member": "WCl5(py) (L = py, pyridine)", "PBE0-D3(BJ)": 2.268}, {"member": "WCl5(NCMe) (L = NCMe, acetonitrile)", "PBE0-D3(BJ)": 2.176}, {"member": "WCl5(OH2) (L = OH2, aqua)", "PBE0-D3(BJ)": 2.248}, {"member": "WCl5(OMe2) (L = OMe2, dimethyl ether)", "PBE0-D3(BJ)": 2.19}, {"member": "WCl5(thf) (L = thf, tetrahydrofuran)", "PBE0-D3(BJ)": 2.141}, {"member": "WCl5(SMe2) (L = SMe2, dimethyl sulfide)", "PBE0-D3(BJ)": 2.607}]}]}